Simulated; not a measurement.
{"series": "The residual resistivity of metals with Ta on sites of the host, about 12 for each 100 of all the crystal's sites", "what_changes": "the host", "about": "These values are gathered from the members' own records, and the series may have further members that aren't given here. A pair of members is compared in the methods that have both. The methods disagree on it if two put it in opposite orders, each by more than any stated margin, and it's otherwise too close to tell if one is within that margin. Signs are counted likewise. A percentage is null where the mean size is within the margin. Agreement between methods doesn't show that they're right.", "quantities": [{"quantity": "the residual resistivity, in µΩ·cm", "methods_and_checks": ["The Kubo–Greenwood formula on plane-wave DFT in VASP, with our own extrapolation from an added scattering rate η to none, in three random supercells of about 200 sites, with their atoms at rest after relaxations by a learned potential and then PBEsol. The cells' scatter leaves a value unsure by several per cent or more, in all the methods alike, so close members' order is unsure. We didn't calculate whether a crystal would hold so much disorder. We compared about 680 of our results with about 3 defects for each 100 sites, in PBEsol, with the dilute limit by another method and program, which they needn't match exactly. In hosts with ample carriers, about 530 defects with no spin gave a median of 0.99 times that limit, with four fifths between 0.78 and 1.22 times, and all between 0.3 and 2.5. Another 70 weak scatterers, whose limit is under 5 µΩ·cm, gave 0.8 to 2.3 times, and 34 that were run with spin 0.2 to 1.9. In semimetals and other hosts with few carriers, 46 gave 0.1 to 3.3 times. That leaves out the cases that we call unresolved and ten whose guests lay in another place, and no larger amount was compared. The functionals share these errors, so their spread is no bound on them. This method narrowly passed its lab check on crystals. r²SCAN (or PBEsol, for three with moments) was off by a factor of 1.32 on average, where our limit for passing is 1.35, against the measured residual resistivities of 21 crystals with 2 to 26% of vacancies or solutes. It gave 0.6 to 1.3 times the measured value, but 3.5 times for one nitride whose perfect crystal is unstable. It put in the right order all ten pairs that differ only in amount, and whose measured values differ by over 20%. None had interstitials or exchanged atoms, and none was of NiAl, TiN, Ru, Mo, Rh or Ir."], "members": [{"member": "Cu (fcc), with 12.0 for each 100 of all its sites", "r²SCAN": 123.0, "PBEsol": 122.0, "LDA": 121.0}, {"member": "Al (fcc), with 12.0 for each 100 of all its sites", "r²SCAN": 75.0, "PBEsol": 72.7, "LDA": 72.5}, {"member": "Ir (fcc), with 12.0 for each 100 of all its sites", "note": "Spin–orbit coupling, which these values lack, raised the resistivity of a lone defect of their sort by 24% in our other runs.", "r²SCAN": 39.1, "PBEsol": 38.0, "LDA": 37.0}, {"member": "Mo (bcc), with 12.0 for each 100 of all its sites", "note": "In r²SCAN, PBEsol and LDA a higher range of η moves the value by over 20%. Spin–orbit coupling, which these values lack, raised the resistivity of a lone defect of their sort by 25% in our other runs.", "r²SCAN": 4.4, "PBEsol": 4.2, "LDA": 4.0}, {"member": "Rh (fcc), with 12.0 for each 100 of all its sites", "r²SCAN": 35.3, "PBEsol": 34.4, "LDA": 34.1}, {"member": "Ru (hcp), with 12.0 for each 100 of all its sites", "r²SCAN": 36.3, "PBEsol": 35.9, "LDA": 36.0}, {"member": "W (bcc), with 12.0 for each 100 of all its sites", "note": "In r²SCAN, PBEsol and LDA a higher range of η moves the value by over 20%. Spin–orbit coupling, which these values lack, raised the resistivity of a lone defect of their sort by 30% in our other runs.", "r²SCAN": 4.4, "PBEsol": 4.1, "LDA": 4.1}], "agreement": {"margin": 2.0, "all methods": {"on_each_member's_sign": {"agree": 7, "disagree": 0}, "on_each_pair's_order": {"agree": 18, "disagree": 0, "too_close_to_tell": 3}}, "PBEsol against r²SCAN": {"on_each_member's_sign": {"agree": 7, "disagree": 0}, "on_each_pair's_order": {"agree": 19, "disagree": 0, "too_close_to_tell": 2}, "mean_difference": -0.886, "mean_absolute_difference_as_percent_of_the_mean_size": 2.0, "mean_absolute_difference_in_changes_between_members_as_percent_of_their_mean_size": 1.7}, "LDA against r²SCAN": {"on_each_member's_sign": {"agree": 7, "disagree": 0}, "on_each_pair's_order": {"agree": 18, "disagree": 0, "too_close_to_tell": 3}, "mean_difference": -1.26, "mean_absolute_difference_as_percent_of_the_mean_size": 2.8, "mean_absolute_difference_in_changes_between_members_as_percent_of_their_mean_size": 2.4}}}]}